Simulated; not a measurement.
{"formula": "Na2Zn3(SeO3)4", "space_group": "C2/c", "property": "relaxed structure and ground state", "method": {"name": "r²SCANh", "program": "dft", "in_general": "The crystal is relaxed with density functional theory in a plane-wave PAW code, using r²SCANh, a hybrid of r²SCAN with a tenth of exact exchange, with spin. DFT starts from a learned potential's guess (PET-MAD or PET-OMat) where that lies near the starting structure, and from the starting structure too where the guess goes far. A few collinear magnetic orders are tried wherever a moment survives, and the relaxation keeps the starting symmetry unless such an order lowers it. All this is at 0 K, for perfectly ordered crystals, without zero-point energy, spin–orbit coupling, a Hubbard U or long-range dispersion forces. Here r²SCAN relaxes each crystal first and searches its magnetic orders. r²SCANh then relaxes it again on a coarser k-mesh, and its energy is corrected to the usual mesh by the change that r²SCAN shows between the two. That leaves an error of about 2 meV per atom in an insulator, and up to 20 in a metal. Where both functionals give a crystal no moments and a gap of over 0.15 eV, and r²SCAN shows that the coarser mesh displaces its structure, that is corrected in the same way."}, "values": {"volume_Å3_per_atom": 14.14, "density_g_per_cm3": 4.2, "formation_energy_eV_per_atom": -1.312, "band_gap_eV": 4.97, "least_direct_gap_eV": 5.09, "magnetic_order": "none"}, "structure": {"cell": {"a": 12.202, "b": 6.699, "c": 14.526, "beta": 90.13}, "sites": [["Na", "8f", 0.127, 0.1337, 0.4653], ["Zn", "4e", 0, 0.2315, 0.25], ["Zn", "8f", 0.0071, 0.3123, 0.8682], ["Se", "8f", 0.1401, 0.3306, 0.0681], ["Se", "8f", 0.1809, 0.1013, 0.7313], ["O", "8f", 0.0313, 0.4011, 0.1402], ["O", "8f", 0.0678, 0.2118, 0.9849], ["O", "8f", 0.0985, 0.0879, 0.637], ["O", "8f", 0.127, 0.3073, 0.7807], ["O", "8f", 0.1281, 0.0885, 0.296], ["O", "8f", 0.1744, 0.4515, 0.5239]], "relaxed_in": "r²SCANh", "starting_structure": "a measured one from the Crystallography Open Database", "before_relaxation": {"space_group": "C2/c", "cell": {"a": 12.141, "b": 6.731, "c": 14.552, "beta": 90.17}, "sites": [["Na", "8f", 0.1274, 0.1345, 0.463], ["Zn", "4e", 0, 0.2201, 0.25], ["Zn", "8f", 0.005, 0.3173, 0.8678], ["Se", "8f", 0.1392, 0.3296, 0.0681], ["Se", "8f", 0.1821, 0.1061, 0.7315], ["O", "8f", 0.0286, 0.393, 0.1397], ["O", "8f", 0.0703, 0.2133, 0.9828], ["O", "8f", 0.1, 0.0855, 0.6373], ["O", "8f", 0.1248, 0.3113, 0.7776], ["O", "8f", 0.1312, 0.0825, 0.2971], ["O", "8f", 0.1694, 0.4487, 0.5275]]}}, "measured": ["Measured at 293 K: a = 12.141 Å, b = 6.731 Å, c = 14.552 Å and β = 90.17° (Lü et al., Journal of Solid State Chemistry, 2016; COD 1560651). The relaxed volume is 0.1% smaller. In the measured cell, the relaxed fractional coordinates put every atom within 0.09 Å of its measured place."], "notes_on_the_results": {"notes": ["Relaxed Na₂Zn₃(SeO₃)₄: space group C2/c, 42 atoms in the primitive cell, 14.14 Å³ per atom, 4.20 g/cm³", "Neighbours: Na has 7 O (6 at 2.36 to 2.54 and 1 at 3.05 Å) [1 more O at 3.46 Å]. Zn1 has 4 O (2 at 1.95 and 2 at 2.00 Å) [ZnO₄ tetrahedron, angles 99 to 121°]. Zn2 has 5 O (4 at 1.94 to 1.98 and 1 at 2.71 Å) [1 more O at 2.87 Å]. Se1 and Se2 have 3 O at 1.65 to 1.76 Å [SeO₃ trigonal pyramid]. O1 has 1 Se at 1.76 Å, 2 Zn at 1.98 and 2.00 Å and 1 Na at 3.05 Å. O2 has 1 Se at 1.69 Å, 1 Zn at 1.97 Å (Se–O–Zn 130°) and 2 Na at 2.44 and 2.54 Å. O3 and O5 have 1 Se at 1.70 to 1.71 Å, 1 Zn at 1.95 to 1.98 Å (Se–O–Zn 112 to 119°) and 1 Na at 2.48 to 2.54 Å. O4 has 1 Se at 1.69 Å and 2 Zn at 1.94 and 2.71 Å. O6 has 1 Se at 1.65 Å and 2 Na at 2.36 and 2.49 Å. The shortest Na–Zn distance is 3.16 Å, Zn–Zn 3.44 Å and Na–Na 3.53 Å.", "Formation energy: −1.312 eV per atom, from bcc Na (space group Im-3m), hcp Zn (space group P6_3/mmc), trigonal Se (space group P3_121) and O₂ molecules.", "Magnetism: no moments.", "r²SCAN had relaxed the crystal to 14.20 Å³ per atom.", "Band gap (r²SCANh): 4.97 eV, indirect, from the zone-boundary point k = (1, 0, 0) to a point near k = (0, 0.22, 0). The least direct gap is 5.09 eV, at a point near k = (0.88, 0, −0.3). On this structure r²SCAN's gap is 4.16 eV, and its least direct gap is 4.27 eV. Here k is in the reciprocal axes of the conventional cell."]}, "run_times": {"this_calculation": ["The learned potential PET-MAD, first guess at the structure, which DFT may not use (42 atoms): 13 s on 4 vCPUs (Intel Xeon).", "r²SCAN single point, 3 runs (42 atoms): from 26 s (16 k-points, spin-polarised) to 39 s (72 k-points) on 16 vCPUs (Intel Xeon), summing to 93 s.", "r²SCAN single point (42 atoms, 9 k-points): 10 s on 4 vCPUs (AMD EPYC).", "r²SCAN relaxation (42 atoms, 16 k-points, 6 steps): 34 s on 16 vCPUs (Intel Xeon).", "r²SCANh relaxation (42 atoms, 9 k-points, 5 steps): 1.8 min on 16 vCPUs (Intel Xeon).", "r²SCAN single point with band energies, 4 runs (42 atoms, 16 k-points): from 19 s (bands at 29 k-points) to 66 s (bands at 26 k-points) on 16 vCPUs, summing to 2.3 min.", "r²SCANh single point with band energies (42 atoms, 9 k-points, bands at 4 k-points): 65 s on 16 vCPUs (Intel Xeon).", "Together these used 1.9 vCPU-hours."]}}